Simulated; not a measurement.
{"formula": "BaCuScTe3", "space_group": "Cmcm", "property": "effective masses", "method": {"name": "r²SCAN+rVV10 without spin–orbit coupling or phonons, as the bare bands' conductivity masses, averaged over each edge's carriers at 300 K", "program": "The DFT code and BoltzTraP2 26.3.1", "known_error": "In our tests against HSE06 with spin–orbit coupling, r²SCAN's mean masses were 8% off for the electrons of 12 semiconductors and 13% off for the holes of nine, which were mostly too light."}, "notes": ["A carrier's mass is the harmonic mean over directions.", "The distance to the next band is the least at one k-point, among the states within 0.1 eV of the edge.", "Spin–orbit coupling on its heavy atoms can change the masses markedly.", "Coordinates of k are in the reciprocal axes of the conventional cell.", "The remaining notes are on the crystal's structure and ground state.", "r²SCAN+rVV10 puts Cu's and Ag's filled d levels too high, so such a compound's gap is typically 0.6 to 1.1 eV too narrow, and can close.", "With spin–orbit coupling a gap in r²SCAN+rVV10 is usually too narrow, so it needn't be nearer the real one than the gap without."], "structure": {"cell": {"a": 4.317, "b": 14.662, "c": 10.981}, "sites": [["Ba", "4c", 0, 0.2485, 0.25], ["Cu", "4c", 0, 0.5344, 0.25], ["Sc", "4a", 0, 0, 0], ["Te", "4c", 0, 0.9328, 0.25], ["Te", "8f", 0, 0.3672, 0.5523]], "relaxed_in": "r²SCAN+rVV10", "starting_structure": "a calculated one, made by putting other elements into a structure from the Materials Project or the Crystallography Open Database and relaxing it with the learned potential PET-OMat"}, "values": {"electron_mass_mₑ": 0.59, "electron_masses_by_direction_mₑ": {"along a": 0.32, "along b": 0.99, "along c": 1.1}, "electron_density_of_states_mass_mₑ": 0.68, "effective_density_of_conduction_states_at_300_K_per_cm3": 1.4e+19, "conduction_bottom_at": "zone-boundary point k = (0, 1, 0)", "distance_to_the_next_conduction_band_eV": 0.25, "hole_mass_mₑ": 0.37, "hole_masses_by_direction_mₑ": {"along a": 0.2, "along c": 0.58, "along b": 0.84}, "hole_density_of_states_mass_mₑ": 0.43, "effective_density_of_valence_states_at_300_K_per_cm3": 7e+18, "valence_top_at": "Γ", "distance_to_the_next_valence_band_eV": 0.05}, "ground_state": {"method": "r²SCAN+rVV10", "program": "dft", "energy_above_hull_meV_per_atom": 0, "magnetic_order": "none"}, "run_times": {"this_property": ["r²SCAN+rVV10 single point with band energies, 6 runs (12 atoms, 80 k-points): from 10 s (bands at 42 k-points) to 29 s (bands at 320 k-points) on 16 vCPUs (AMD EPYC), summing to 2.0 min.", "BoltzTraP2, band interpolation and Boltzmann transport (12 atoms, 5 bands, 497 irreducible k-points): 16 s on 4 vCPUs (AMD EPYC).", "Together these used 33 vCPU-minutes."]}}